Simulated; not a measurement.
{"formula": "Pd3Sn2S2", "space_group": "I2_13", "property": "band gap", "method": {"name": "HSE06, without phonons or spin–orbit coupling, but for the values that name the coupling", "program": "dft", "known_error": "In our tests HSE06 closed several narrow gaps, of up to 0.3 eV, and an optical one of 0.75 eV. A zero can also be false where the real crystal has a lower symmetry."}, "notes": ["The calculation keeps the crystal's symmetry, so it could miss a gap that needs orbitals or charges to order, or atoms to pair."], "caution": "The crystal's structure or ground state is in some doubt; see the notes after the results.", "structure": {"cell": {"a": 8.224}, "sites": [["Pd", "12b", 0.2883, 0, 0.25], ["Sn", "8a", -0.0029, -0.0029, -0.0029], ["S", "8a", 0.2815, 0.2815, 0.2815]], "relaxed_in": "r²SCAN", "starting_structure": "a guess, made by putting other elements into another crystal's structure, and relaxing or resizing it with learned potentials"}, "values": {"band_gap_eV": 0.0, "band_gap_with_spin_orbit_eV": 0.0}, "ground_state": {"method": "r²SCAN", "program": "dft", "energy_above_hull_meV_per_atom": 86, "band_gap_eV": 0.0, "band_gap_with_spin_orbit_eV": 0.0, "magnetic_order": "none"}, "notes_on_the_results": {"notes": ["When HSE06 is made self-consistent with spin–orbit coupling, there is still no gap.", "The remaining notes are on the crystal's structure and ground state.", "Learned potentials relaxed some other structures of this formula and put them higher, and DFT didn't calculate them, so one may still be lower."]}, "run_times": {"this_property": ["HSE06 single point with band energies (14 atoms, 4×4×4 k-mesh, bands at 4 k-points): 43 s on 16 vCPUs (AMD EPYC).", "HSE06 single point (14 atoms, 4×4×4 k-mesh): 31 s on 16 vCPUs (AMD EPYC).", "r²SCAN+SOC single point with band energies (14 atoms, 5×5×5 k-mesh, with a search for the band edges over many further k-points): 35 s on 16 vCPUs (AMD EPYC).", "HSE06+SOC single point with band energies (14 atoms, 4×4×4 k-mesh, bands at 4 k-points): 4.5 min on 32 vCPUs (AMD EPYC).", "Together these used 2.9 vCPU-hours."]}}